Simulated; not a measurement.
{"formula": "Cs5TlI6", "space_group": "C2/m", "property": "electric field gradients and quadrupole couplings", "method": {"name": "r²SCAN+rVV10", "program": "dft", "known_error": "In our tests on 74 crystals, 83 quadrupole couplings of various elements lay typically 10% from the measured ones, and within 25% four times in five, though small ones can be far off."}, "notes": ["The gradients are for atoms at rest. Vzz is the tensor's principal value of largest size. A coupling is the size of eQVzz/h, for the isotope's tabulated quadrupole moment Q (Stone, IAEA, INDC(NDS)-0833, 2021). A site's number counts its element's sites in the structure's order.", "Spin–orbit coupling is left out, which can move the gradients at and beside Tl and I. In our tests it moved some heavy elements' by next to nothing, and Bi's in Bi₂Se₃ by over half.", "We haven't compared a gradient at Tl with measurement, so the known error doesn't cover it.", "The remaining notes are on the crystal's structure and ground state.", "Without spin–orbit coupling, the gap in r²SCAN+rVV10 of a halide of Tl or Pb is typically about 10% too narrow.", "With spin–orbit coupling a gap in r²SCAN+rVV10 is usually too narrow, so it needn't be nearer the real one than the gap without."], "values": {"sites": {"Cs1": {"Vzz_1e21_V_per_m2": -3.33, "asymmetry": 0.62, "isotope": "133Cs", "quadrupole_coupling_size_MHz": 0.276, "highest_NQR_line_MHz": 0.057}, "Cs2": {"Vzz_1e21_V_per_m2": -1.79, "asymmetry": 0.57, "isotope": "133Cs", "quadrupole_coupling_size_MHz": 0.149, "highest_NQR_line_MHz": 0.031}, "Cs3": {"Vzz_1e21_V_per_m2": 1.72, "asymmetry": 0.19, "isotope": "133Cs", "quadrupole_coupling_size_MHz": 0.143, "highest_NQR_line_MHz": 0.031}, "Tl": {"Vzz_1e21_V_per_m2": 0.53, "asymmetry": 0.26}, "I1": {"Vzz_1e21_V_per_m2": 6.0, "asymmetry": 0.24, "Vzz_axis": "along its bonds to Cs and Tl", "isotope": "127I", "quadrupole_coupling_size_MHz": 99.8, "highest_NQR_line_MHz": 29.6}, "I2": {"Vzz_1e21_V_per_m2": 5.94, "asymmetry": 0.15, "Vzz_axis": "along its bonds to Cs and Tl", "isotope": "127I", "quadrupole_coupling_size_MHz": 98.9, "highest_NQR_line_MHz": 29.5}}}, "structure": {"cell": {"a": 9.25, "b": 16.014, "c": 9.242, "beta": 109.54}, "sites": [["Cs", "2a", 0, 0, 0], ["Cs", "4g", 0, 0.3279, 0], ["Cs", "4h", 0, 0.1648, 0.5], ["Tl", "2d", 0, 0.5, 0.5], ["I", "4i", 0.2666, 0, 0.7441], ["I", "8j", 0.2368, 0.3417, 0.738]], "relaxed_in": "r²SCAN+rVV10", "starting_structure": "a calculated one from the Alexandria database"}, "ground_state": {"method": "r²SCAN+rVV10", "program": "dft", "energy_above_hull_meV_per_atom": 47, "magnetic_order": "none"}, "notes_on_the_results": {"notes": ["By Löwdin's projections, I1's p orbital along the axis of Vzz holds 1.77 electrons, and the two across it 1.80 each on average; I2's p orbital along the axis of Vzz holds 1.77 electrons, and the two across it 1.80 each on average. These counts move charge from anions to cations, so they compare only between sites with like neighbours, and to about 0.03 electron. In our tests an imbalance of under 0.2 electron followed the gradient poorly."]}, "run_times": {"this_property": ["r²SCAN+rVV10 single point with electric field gradients (12 atoms, 4×4×4 k-mesh): 25 s on 16 vCPUs (Intel Xeon).", "r²SCAN+rVV10 single point (12 atoms, 4×4×4 k-mesh): 17 s on 16 vCPUs (Intel Xeon).", "Together these used 11 vCPU-minutes."]}}